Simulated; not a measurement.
{"formula": "PtS", "space_group": "P4_2/m", "property": "point defect", "of": {"defect": "Er on Pt's site", "site": ["Pt", "2e", 0, 0, 0.25]}, "method": {"name": "r²SCAN supercell at one k-point, searched from several starting structures in PBEsol, corrected for its size, and set against HSE06's band edges, with the 4f electrons of Er held in the core, as many as Er³⁺ has", "program": "VASP 6.6.1, with our DFT code for the band edges and the permittivity, and pydefect 0.10.1 for the correction", "known_error": "This sort of defect wasn't checked systematically, but donors' levels deeper than 0.1 eV were 0.4 eV from measured ones on average, and anion vacancies' 0.6 eV; any level at which the 4f shell of Er gains or loses an electron is missing, and so is any charge that needs one; formation energies were 0.5 eV off for Schottky and Frenkel pairs, nearly all in halides, and a like calculation of neutral oxygen vacancies was 0.8 eV off."}, "notes": ["Only the nearest neighbours are listed, so longer bonds may be left out.", "The remaining notes are on the crystal's structure and ground state.", "A real form can lie above another if it is made at high pressure or temperature. DFT can also misrank two forms, as r²SCAN puts rutile above anatase, and hcp Co above bcc."], "caution": "Some of these results are doubtful; see the notes after them.", "structure": {"cell": {"a": 6.45, "c": 6.616}, "sites": [["Pt", "2c", 0, 0.5, 0], ["Pt", "2e", 0, 0, 0.25], ["Pt", "4j", 0.4709, 0.2556, 0], ["S", "8k", 0.1937, 0.3072, 0.2269]], "relaxed_in": "r²SCAN", "starting_structure": "a calculated one from the Materials Project"}, "values": {"host_band_gap_eV": 1.25, "stable_charges": [1, 0], "transition_levels": [{"charges": "+1/0", "above_valence_band_eV": 1.21, "below_conduction_band_eV": 0.04, "kind": "shallow donor"}], "formation_energy_with_fermi_level_at_valence_band_top_eV": {"+1": 0.14, "0": 1.35}, "formation_energy_with_fermi_level_in_mid_gap_eV": 0.76, "growth_for_these_energies": {"favours_the_defect": "most", "chemical_potentials_from_elements_at_0_K_eV": {"Er": -4.53, "Pt": -0.03}, "in_equilibrium_with": ["solid ErPt₃ from the Materials Project", "solid Er₂S₃ (structure by analogy)"]}}, "ground_state": {"method": "r²SCAN", "program": "our DFT code", "energy_above_hull_meV_per_atom": 36, "magnetic_order": "none"}, "notes_on_the_results": {"notes": ["Charges from +1 to −1 were calculated, in a supercell of 64 atoms whose images lie 11.3 Å apart. There, at one mean-value k-point, away from Γ, VASP relaxed eight defect structures with PBEsol, and then, with r²SCAN, the best at each charge that the defect held. A relaxation stops, often at its first step in the second functional, once it is predicted to gain under 4 meV more in the first or 8 meV in the second, and that gain is counted. One that runs out of steps may have up to 50 meV left. The size correction (after Kumagai and Oba) uses a static permittivity of 15.3 to 15.9 by axis, from our DFT code's perturbation theory with r²SCAN. That functional gives this crystal a direct gap of only 0.54 eV, so the permittivity is a rough one, from a coarse k-mesh that avoids the points of high symmetry. Of three sites it is on the one that is lowest at a charge of +1, by 0.18 and 0.51 eV in PBEsol. Its other charges were started only there, and on another site its levels may differ.", "Aligned by the mean electrostatic potential, HSE06's valence-band top lies 0.56 eV below r²SCAN's, and its conduction-band bottom 0.30 eV above r²SCAN's, whose gap is 0.39 eV with the supercell's settings. These values leave out spin–orbit coupling, which narrows the ground state's gap by 0.07 eV. Unless it is said below, a deep level stays put while those edges move, so its depth changes by that edge's shift.", "The level (+1/0) is shallow: no deeper state of its electron was found by a search that began in PBEsol, and a hydrogen-like model with a calculated band mass of 0.69 free-electron masses binds it by roughly 0.039 eV.", "At a charge of +1, it has 4 S at 2.58 to 2.65 Å and 1 Pt at 2.70 Å, where Pt had 4 S at 2.35 Å, and lies 0.7 Å off the site.", "The 4f electrons of Er are held in the core, so any band edge, level or trapping that they would bring is left out. This method can miss carriers that trap themselves on low-spin Co in its oxides, so it may miss one on Pt here, and a shallow level may in truth be deep. At a charge of −1 the extra electrons spread widely from each of the search's usual starting structures that settled in PBEsol, whose conduction band lies too low. So two distorted starting structures were relaxed again at a k-point where that band lies 0.26 eV higher. None gave a settled structure with those electrons localised in the gap. A DX centre isn't ruled out.", "The remaining notes are on the crystal's structure and ground state.", "The crystal lies 36 meV per atom above another structure of this formula, a measured one (COD 1011334) in space group P4_2/mmc.", "In r²SCAN, a gap as narrow as this crystal's is often half the real one, or less."]}, "run_times": {"this_property": ["Our DFT code, r²SCAN single point (16 atoms, 36 k-points): 6 s on 4 vCPUs (AMD EPYC).", "Our DFT code, HSE06 single point with band energies (16 atoms, 54 k-points, bands at 5 k-points): 1.7 min on 16 vCPUs (AMD EPYC).", "Our DFT code, r²SCAN single point with band energies (16 atoms, 5×5×5 k-mesh, bands at 4 k-points): 14 s on 4 vCPUs (AMD EPYC).", "Our DFT code, r²SCAN DFPT permittivity and Born charges with their ground state (16 atoms, 32 k-points): 2.5 min on 16 vCPUs (AMD EPYC).", "Our DFT code, r²SCAN DFPT Γ-point phonons with their ground state (16 atoms, 32 k-points): 10 min on 16 vCPUs (AMD EPYC).", "pydefect, finite-size charge corrections, 7 runs: 1 to 3 s each on 4 vCPUs, summing to 13 s.", "Its runs, timed or not, include those on the perfect crystal, and any on an element, but not those behind its hull of competing phases."]}}